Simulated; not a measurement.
{"conductor": "Mo (bcc)", "boundary": "Σ13 (431)[-111] symmetric tilt boundary", "disorientation_deg": 27.8, "guest": "Sc", "series": ["The resistance that guests add to the Σ13 (431)[-111] symmetric tilt boundary of Mo (bcc)", "The resistance that Sc adds to conductors' grain boundaries"], "method": "Landauer transmission at zero bias between two semi-infinite perfect crystals, from plane-wave PAW DFT in our DFT code, in r²SCAN, PBEsol and LAK (the meta-GGA of Lebeda, Aschebrock and Kümmel), all on one structure. The junction's potential comes from a slab of 78 atoms, with about 15 Å or more of each crystal, k-points that span 38 Å or more, a Gaussian smearing of 0.1 eV and no search for lower electronic states. Each crystal's potential comes from a bulk run of its own. The plane waves fade out smoothly around 450 eV in r²SCAN, 300 eV in PBEsol and 570 eV in LAK. The conductance per area, G, is averaged over the electrons' energies at 300 K, with the atoms at rest, and is summed over 1,138 inequivalent k-points in r²SCAN, which the program refined. With G₁ and G₂ the perfect crystals' ballistic conductances, the specific resistance is 1/G − (1/G₁ + 1/G₂)/2, a formula that takes the arriving electrons' directions to be randomised. 1 fΩ m² is 10⁻¹⁵ Ω m². Those sizes and methods are of the cell with 3.95 guests per nm². The clean boundary has the same cutoffs, in its own repeat.", "structure_found_by": "The clean boundary is flat, ordered and at 0 K. 2,399 trials on interatomic potentials, ranked by the learned potential PET-MAD, proposed its forms. r²SCAN relaxed the best in a periodic bicrystal, whose boundaries are about 13 Å apart, and this is the lowest that ended soundly, or the simplest that ties with it. It was then set between two perfect crystals at r²SCAN's lattice, which were held at the offset of that bicrystal's grains, and r²SCAN relaxed the 19 Å between them again, in a slab with about 7 Å or more of each. At 0.99 guests per nm², a learned potential proposed the guest's sites, r²SCAN relaxed 6 of them, and the lowest sound one was taken. Each denser cell starts from that site in a smaller repeat, with no new search, so it needn't be the lowest form at its coverage, and whether it would form wasn't calculated. Every cell was relaxed as a bicrystal with guests at one of its two boundaries, whose grains could part and slide, and then between perfect crystals as the clean one was. The guests are an ordered array, and not a random one. The dilute guest had no moment over 0.1 μB, so no cell has spin.", "tests": "On 15 ordered grain boundaries in 11 conductors, 25 Å of each crystal in the slab changed the resistance by at most 0.5%. Relaxing a region about 10 Å thicker around each of those boundaries changed its resistance by at most 2%. As a second code, SIESTA with TBtrans repeated 200 of our smaller ordered boundaries in PBEsol, on the same structures and by the same formula. Of those, 95 had a guest, and 183 were drawn at random. It gave no result on 2 more. Our DFT code's whole resistance differed from SIESTA's by a median 1.3%, and by at most 20%. In seven null tests, in which the guest was the host's own atom in a shaken supercell, the resistance came within 1.5% of the clean boundary's, and our margin for a real change is twice that. Without the refined run, what the guests add in the main method moved by a median 0.2% of the clean boundary's resistance, and by at most 3%, in 51 cells of 19 cases. A null test at copper's coherent twin was then 3.6% off, so without that run the margin is 7% at a boundary that reflects under a tenth.", "lab_check": "We found no usable measurement of what a known amount of an impurity adds to a boundary's resistance. On elemental metals' clean boundaries this method missed its lab check, as in earlier studies, since real polycrystals resisted up to several times as much.", "the_dilute_site": {"about": "In r²SCAN, PBEsol and RPBE, on r²SCAN's structures, scaled to each method's lattice, at a fixed length and at 0 K. A negative energy favours the boundary over the guest's lowest site in the bulk. In 20 tests, twice the area moved such an energy by about 0.04 eV on average (3 to 6% of the mean size), and by 0.2 eV at most. The lab check above isn't of these energies.", "sort": "in place of Mo", "distance_from_the_boundary's_plane_A": 0.7, "segregation_energy_eV": {"r²SCAN": -0.73, "PBEsol": -0.66, "RPBE": -0.69}}, "by_coverage": [{"guests_per_nm2": 0.99, "guests'_spacing_along_their_rows_and_between_those_A": [10.3, 9.8], "doubts": ["Some of these results are doubtful; see the notes after them."], "results": {"r²SCAN": {"specific_resistance_fOhm_m2": 0.831, "conductance_per_fOhm_m2": 0.5971, "perfect_crystal's_ballistic_conductance_per_fOhm_m2": 1.19, "percent_of_channels_reflected": 49.6, "program's_estimate_of_the_k_sum's_error_in_the_conductance_percent": 0.8}, "PBEsol": {"specific_resistance_fOhm_m2": 0.794, "conductance_per_fOhm_m2": 0.6216, "perfect_crystal's_ballistic_conductance_per_fOhm_m2": 1.23, "percent_of_channels_reflected": 49.4, "program's_estimate_of_the_k_sum's_error_in_the_conductance_percent": 0.8}, "LAK": {"specific_resistance_fOhm_m2": 0.883, "conductance_per_fOhm_m2": 0.5683, "perfect_crystal's_ballistic_conductance_per_fOhm_m2": 1.14, "percent_of_channels_reflected": 50.2, "program's_estimate_of_the_k_sum's_error_in_the_conductance_percent": 0.8}}, "clean_boundary's_specific_resistance_fOhm_m2": {"r²SCAN": 0.811, "PBEsol": 0.77, "LAK": 0.863}, "added_resistance_fOhm_m2": {"r²SCAN": 0.021, "PBEsol": 0.023, "LAK": 0.02}, "added_as_percent_of_the_clean": {"r²SCAN": 3, "PBEsol": 3, "LAK": 2}, "agreement": "The change is within our margin of 3% in some of the methods.", "in_r²SCAN": {"guest's_neighbours_within_1.25_times_its_shortest_bonds_A": {"Mo": [2.8, 2.8, 2.87, 2.94, 2.95, 2.97, 2.97, 3.08, 3.13, 3.19, 3.28, 3.34, 3.36, 3.44, 3.44]}, "widening_over_the_clean_boundary_A": 0.02, "grains'_slide_from_the_start_A": 0.09, "largest_change_in_a_distance_under_3.5_A_from_the_start_A": 0.06, "guest's_Bader_charge_e": 1.45}, "notes_on_the_results": {"doubts": ["In r²SCAN and PBEsol and LAK this cell or the clean one lacks the second, refined self-consistent run, so their difference is less sure.", "In the transmission's longer slab r²SCAN leaves a force of 0.11 eV/Å on a relaxed atom."]}}, {"guests_per_nm2": 3.95, "guests'_spacing_along_their_rows_and_between_those_A": [2.7, 9.3], "doubts": ["Some of these results are doubtful; see the notes after them."], "results": {"r²SCAN": {"specific_resistance_fOhm_m2": 0.908, "conductance_per_fOhm_m2": 0.5701, "perfect_crystal's_ballistic_conductance_per_fOhm_m2": 1.18, "percent_of_channels_reflected": 51.8, "program's_estimate_of_the_k_sum's_error_in_the_conductance_percent": 0.7}, "PBEsol": {"specific_resistance_fOhm_m2": 0.855, "conductance_per_fOhm_m2": 0.598, "perfect_crystal's_ballistic_conductance_per_fOhm_m2": 1.22, "percent_of_channels_reflected": 51.2, "program's_estimate_of_the_k_sum's_error_in_the_conductance_percent": 0.7}, "LAK": {"specific_resistance_fOhm_m2": 0.981, "conductance_per_fOhm_m2": 0.5378, "perfect_crystal's_ballistic_conductance_per_fOhm_m2": 1.14, "percent_of_channels_reflected": 52.8, "program's_estimate_of_the_k_sum's_error_in_the_conductance_percent": 0.7}}, "clean_boundary's_specific_resistance_fOhm_m2": {"r²SCAN": 0.811, "PBEsol": 0.77, "LAK": 0.863}, "added_resistance_fOhm_m2": {"r²SCAN": 0.098, "PBEsol": 0.085, "LAK": 0.118}, "added_as_percent_of_the_clean": {"r²SCAN": 12, "PBEsol": 11, "LAK": 14}, "agreement": "All 3 methods with a value have it raise the resistance, by 11% to 14%.", "in_r²SCAN": {"guest's_neighbours_within_1.25_times_its_shortest_bonds_A": {"Sc": [2.73, 2.73], "Mo": [2.84, 2.9, 2.98, 3.01, 3.08, 3.12, 3.17, 3.18, 3.2, 3.4]}, "widening_over_the_clean_boundary_A": 0.09, "grains'_slide_from_the_start_A": 0.27, "largest_change_in_a_distance_under_3.5_A_from_the_start_A": 0.16, "guest's_Bader_charge_e": 1.35}, "notes_on_the_results": {"doubts": ["In r²SCAN and PBEsol and LAK this cell or the clean one lacks the second, refined self-consistent run, so their difference is less sure.", "In the transmission's longer slab r²SCAN leaves a force of 0.12 eV/Å on a relaxed atom."]}}], "the_boundary": {"about": "In r²SCAN, for the clean boundary in the periodic bicrystal. A bond joins atoms within 3.8 Å. An atom is disturbed if its neighbours lie, as a root mean square, over a tenth of the shortest bond from their places in either grain.", "lattice_constants_A": [3.151, 3.151, 3.151], "energy_J_m2": 1.931, "excess_volume_A3_per_A2": 0.25, "repeat's_area_A2": 25.3, "the_boundary's_plane_is": "a glide plane", "disturbed_atoms_per_nm2": 31.6, "net_bonds_missing_per_nm2": 7.9, "shortest_distances_A": {"bicrystal": {"Mo–Mo": 2.49}, "bulk": {"Mo–Mo": 2.73}}}, "structure_at_3.95_guests_per_nm2": {"guest's_place_among_the_atoms_between_counted_from_0": 13, "repeat_in_the_plane_A": [[2.7287, 0.0, 0.0], [0.9096, 9.2756, 0.0]], "lower_crystal": {"fills_the_heights_below_A": 3.212, "vectors_A": [[2.7287, 0.0, 0.0], [0.9096, 9.2756, 0.0], [-0.9096, 2.4973, 0.6179]], "atoms_A": [["Mo", 1.596, 8.222, 6.611]]}, "atoms_between_A": [["Mo", 1.604, 5.006, 3.515], ["Mo", 3.404, 7.505, 4.139], ["Mo", 1.595, 0.717, 4.76], ["Mo", 0.672, 3.211, 5.378], ["Mo", 2.505, 5.715, 5.977], ["Mo", 1.59, 8.227, 6.624], ["Mo", 2.516, 1.435, 7.224], ["Mo", 1.588, 3.925, 7.849], ["Mo", 0.667, 6.43, 8.42], ["Mo", 2.466, 8.942, 9.106], ["Mo", 0.744, 2.128, 9.692], ["Mo", 2.507, 4.7, 10.274], ["Mo", 1.487, 7.083, 10.842], ["Sc", 2.639, 0.387, 11.998], ["Mo", 1.676, 3.055, 12.022], ["Mo", 2.078, 7.272, 13.262], ["Mo", 2.821, 4.823, 13.724], ["Mo", 0.971, 2.23, 14.363], ["Mo", 2.821, 9.054, 14.975], ["Mo", 1.028, 6.524, 15.663], ["Mo", 1.902, 4.049, 16.186], ["Mo", 2.829, 1.555, 16.831], ["Mo", 1.923, 8.336, 17.447], ["Mo", 2.842, 5.822, 18.084], ["Mo", 0.996, 3.327, 18.672], ["Mo", 1.92, 0.83, 19.304], ["Mo", 1.006, 7.61, 19.925], ["Mo", 1.918, 5.109, 20.549], ["Mo", 2.824, 2.618, 21.151], ["Mo", 1.02, 0.125, 21.776]], "upper_crystal": {"fills_the_heights_above_A": 22.084, "vectors_A": [[-2.7287, 0.0, 0.0], [-0.9096, -9.2756, 0.0], [0.9096, -2.4973, 0.6179]], "atoms_A": [["Mo", 1.016, 3.34, 18.685]]}}, "run_times": ["r²SCAN relaxation between two leads, in our DFT code (52 atoms): 11 s on one H200.", "r²SCAN relaxation of a bicrystal and its third vector, in our DFT code, 2 runs (160 atoms): 113 to 372 s each on 32 vCPUs (AMD EPYC, Intel Xeon).", "r²SCAN relaxation between two leads, in our DFT code, 2 runs (52 to 208 atoms): 62 to 519 s each on 32 vCPUs (AMD EPYC).", "r²SCAN transmission in our DFT code, 2 runs (78 to 312 atoms): 94 to 606 s each on one H100.", "PBEsol transmission in our DFT code, 2 runs (78 to 312 atoms): 80 to 505 s each on one H100.", "LAK transmission in our DFT code, 2 runs (78 to 312 atoms): 117 to 883 s each on one H100.", "r²SCAN transmission in our DFT code (78 atoms): 1,476 s on 32 vCPUs (AMD EPYC 9755).", "PBEsol transmission in our DFT code (78 atoms): 988 s on 32 vCPUs (AMD EPYC 9755).", "LAK transmission in our DFT code (78 atoms): 1,971 s on 32 vCPUs (AMD EPYC 9755).", "r²SCAN relaxation of a bicrystal and its third vector, in our DFT code, 2 runs (40 atoms): 51 to 188 s each on 16 vCPUs (Intel Xeon, Intel Xeon 6975P-C)."]}